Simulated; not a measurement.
{"formula": "Ti2TaS6", "space_group": "P-31m", "property": "optical response and colour of a metal", "method": {"name": "r²SCAN+rVV10", "program": "dft", "known_error": "In our tests on 21 metals, its reflectance near 633 nm missed the measured one by 4 percentage points in the median, but by 19 to 28 in copper, TiN and AuAl₂, and in an earlier test by 38 in VN."}, "notes": ["The spectrum is that of independent particles, without local fields or spin–orbit coupling. The free electrons' damping isn't calculated, but taken as 0.1 eV. The transitions between bands are smeared by 0.1 eV, and their lifetimes, which would smooth peaks and dips, are left out.", "A reflectance is a flat surface's at normal incidence, and the colour is that of its mirror reflection in daylight. They and ε are means over polarisations. The film is free-standing and has that mean ε, and the sunlight is AM1.5G. The sphere is far smaller than the wavelength, and a value for a range is a mean over photon energy. The dip is the lowest clear local minimum from 390 to 750 nm, and its place is only rough.", "Local fields would change ε most for light polarised perpendicular to its layers.", "The lowest plasmon is taken as the first energy at which ε₁ rises through zero with an ε₂ under 2, or under 5 if that zero is sharp. The strongest peak of energy loss can lie far higher."], "structure": {"cell": {"a": 5.878, "c": 5.819}, "sites": [["Ti", "2c", "1/3", "2/3", 0], ["Ta", "1a", 0, 0, 0], ["S", "6k", 0.335, 0, 0.2489]], "relaxed_in": "r²SCAN+rVV10", "starting_structure": "a guess, made by putting other elements into another crystal's structure, and relaxing or resizing it with learned potentials"}, "values": {"unscreened_plasma_energy_of_free_electrons_eV": 2.89, "least_unscreened_plasma_energy_over_polarisations_eV": 1.16, "polarisation_of_plasmon_and_onset": "across c", "lowest_plasmon_eV": 0.76, "interband_onset_eV": null, "width_of_clear_window_above_plasmon_eV": 0.0, "reflectance_percent": {"450 nm": 28, "550 nm": 42, "633 nm": 40, "650 nm": 40}, "permittivity_at_633_nm": {"ε1": 6.5, "ε2": 12}, "dip_in_reflectance": {"wavelength_nm": 400, "reflectance_percent": 21}, "interband_ε2": {"0.5 eV": 0.19, "0.75 eV": 0.61, "1 eV": 7.3, "1.25 eV": 8.4, "1.5 eV": 9.6, "2 eV": 12, "3 eV": 3.9, "5 eV": 9.0}, "colour_CIELAB": {"L*": 70, "a*": -6, "b*": 16, "C*": 17}, "sunlight_absorbed_by_an_opaque_piece_percent": 63, "daylight_through_a_10_nm_film_percent": 39, "width_of_hyperbolic_range_eV": 0.3, "absorption_of_a_small_sphere_in_water_um2_per_um3": {"400 to 700 nm": 18, "700 to 1350 nm": 5.0}, "mean_interband_ε2_from_800_to_2500_nm": 5.4}, "ground_state": {"method": "r²SCAN+rVV10", "program": "dft", "energy_above_hull_meV_per_atom": 0, "magnetic_order": "none"}, "notes_on_the_results": {"notes": ["The free electrons' plasma energy is 2.89 eV (3.4 across c and 1.2 along c). The plasmon is given for light polarised across c, where the crystal conducts best. With the transitions between bands, the lowest plasmon lies at 0.76 eV, where that polarisation's ε₁ rises through zero and ε₂, with the free electrons' part, is 3.8. With such a loss a zero counts only if its width is under a fifth of its energy, and this one's width is 0.09 eV, which depends on the assumed damping. By axis, the lowest plasmons are: 0.76 eV across c and none under 8 eV (a zero at 0.37 eV is too damped) along c.", "Up to 8 eV, the mean ε₂ of the transitions between bands has local peaks of 13 at 2.0 eV and 10 at 4.6 eV. For light polarised across c, the ε₂ of the transitions between bands is already over 1 at 0.3 eV, the lowest energy that is looked at, so no onset is given. But it falls under 1 higher up. Counting only energies below 5 eV, it stays there longest from 0.39 eV, and that stretch ends at 0.76 eV. It is over 1 at the plasmon, so no clear window, in which it would stay under 1, opens there.", "At 633 nm, by axis, ε is 5.6 + 16i across c and 8.2 + 5.4i along c. Depending on the polarisation, it reflects 45% across c and 29% along c, a contrast of 17 points by the unrounded values.", "Between 0.5 and 5 eV, a small sphere of it in water absorbs with its most prominent peak at 2.68 eV, where its cross-section for each volume is 27 μm² per μm³ and ε is −0.04 + 6.0i for the polarisation that absorbs most. By 5 eV that cross-section has risen further, to 43. The sphere's plasmon needs ε₁ near −3.5 and a small ε₂.", "From 0.42 eV to 0.72 eV the crystal is hyperbolic: ε₁ is negative for one polarisation and positive for another, and in both larger in size than ε₂. The loss matters least at 0.49 eV, where ε is −36 + 9.9i across c and 4.3 + 1.2i along c. Its lower end is set by the positive ε₁, and just beyond it ε is 1.9 + 2.0i along c. Its upper end is set by the negative ε₁, and just beyond it ε is −3.1 + 3.6i across c."]}, "run_times": {"this_property": ["r²SCAN+rVV10 single point with independent-particle optics (9 atoms, 8×8×8 k-mesh, 66 empty bands, k·p interpolation between the k-points): 12 min on 4 vCPUs (AMD EPYC)."]}}